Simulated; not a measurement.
{"formula": "YAl3(BO3)4", "space_group": "R32", "property": "the elastic constants, and the bulk, shear and Young's moduli", "method": {"name": "small strains, starting from the crystal as relaxed in optB86b-vdW", "program": "VASP 6.6.1", "run_in": "optB86b-vdW", "as_run": ["These runs relaxed the crystal again, and strained it, with the PAW file Y_sv.", "VASP strained the relaxed crystal, in optB86b-vdW."], "by_quantity": ["bulk modulus: optB86b-vdW, Hill's mean"], "in_general": "The cell is strained slightly along each independent direction, its atoms are relaxed, and the elastic constants are read from the stresses, in the ground state's own method and magnetic order. The moduli are Hill's means for a dense polycrystal at 0 K. They say how a perfect crystal gives at first, and nothing of when it yields or breaks. Our DFT code, VASP or ABINIT gives the forces and stresses, and our own scripts fit the constants to them. Outside our DFT code they also relax the atoms, and they correct VASP's stress for its cutoff."}, "notes": ["VASP strained the relaxed crystal, in optB86b-vdW."], "structure": {"cell": {"a": 9.334, "c": 7.237}, "sites": [["Y", "3a", 0, 0, 0], ["Al", "9d", 0.4446, 0, 0], ["B", "3b", 0, 0, 0.5], ["B", "9e", 0.5567, 0, 0.5], ["O", "9e", 0.1488, 0, 0.5], ["O", "9e", 0.4083, 0, 0.5], ["O", "18f", 0.0328, 0.8165, 0.1875]], "relaxed_in": "optB86b-vdW", "starting_structure": "a calculated one from the Materials Project"}, "values": {"bulk_modulus_in_GPa": 194, "shear_modulus_in_GPa": 85, "Young's_modulus_in_GPa": 223}, "notes_on_the_results": {"notes": ["Elastic constants in GPa (atoms relaxed under strains of about 1%, x along a and y in the plane of a and b): C₁₁ = 394, C₁₂ = 201, C₁₃ = 95.0, C₃₃ = 259, C₄₄ = 70.2, C₁₄ = 25.5.", "A polycrystal, by Hill's mean: bulk modulus 194 GPa, shear modulus 85.0 GPa, Young's modulus 223 GPa, Poisson's ratio 0.31.", "These runs relaxed the crystal again, and strained it, with the PAW file Y_sv. The structure given here is from a relaxation with Y_sv_GW, and its volume is within 0.1% of theirs."]}, "run_times": {"this_calculation": ["VASP, optB86b-vdW single point for the elastic constants, 2 runs (20 atoms): 34 s (3×3×3 k-mesh, spin-polarised, light settings) and 55 s (5×5×5 k-mesh) on 32 vCPUs (AMD EPYC).", "VASP, optB86b-vdW relaxation for the elastic constants (20 atoms, 3×3×3 k-mesh, 3 steps): 67 s on 32 vCPUs (AMD EPYC).", "The learned potential PET-OMat, finite-difference Hessian to precondition DFT's relaxation for the elastic constants, 5 runs (20 atoms): 14 to 17 s each on 4 vCPUs, summing to 75 s.", "VASP, optB86b-vdW relaxation in a fixed cell for the elastic constants, 5 runs (20 atoms, 100 k-points): from 61 s (2 steps) to 4.3 min (3 steps) on 32 vCPUs (AMD EPYC), summing to 12 min.", "Together these used 7.9 vCPU-hours."]}}